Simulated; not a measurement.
{"step": "H2O* → OH* + H*", "face": "TiN(100)", "about": "Part of a network of reactions for the thermal atomic layer deposition of TiN on itself. The slab was cut from the crystal at rev-vdW-DF2's lattice (a = 4.230 Å), and is 6.4 Å thick, with its lowest 50% of atoms held and N and Ti outermost. In rev-vdW-DF2 it had the lowest surface energy of 6 endings with the film's own formula, of 6 low-index faces that aren't polar, each in its smallest cell. In rev-vdW-DF2's tests of this slab with Cl, CO and an adatom, a finer k-mesh than the energies' moved an energy of adsorption by up to 0.03 eV (1.4%), a wider cell (where the site was the same) by 0.010 eV (0.5%), and more held layers by 0.12 eV (6.2%), where the percentages are of those energies' mean size. Its low work function can bring the program's warning of density in the vacuum, but 7.5 Å more vacuum moved the energies of NH₃, NH₂ and Br by under 0.001 eV (0.1% of their binding). Vibrations are taken on a rigid slab, so by the reduced mass the stretch of a bond to one of its N, other than H's, can be a quarter or more too low.", "method": "Plane-wave PAW DFT in our DFT code. rev-vdW-DF2 made the structures and vibrations, from starts that learned potentials proposed, and r²SCAN+rVV10, optB88-vdW and RPBE are single points on those structures. optB88-vdW is close kin to rev-vdW-DF2, so their agreement shows little, and RPBE has no dispersion, so it binds large fragments too weakly. A star marks what is adsorbed. Each fragment is alone in its cell on a clean face, where a film that grows is crowded and rough. Energies are electronic, with no zero-point energy unless they say so. The slab is Ti48N48, with its lowest 48 atoms held, in a cell of 1.07 nm² by 22.5 Å, with a dipole correction. Its k-mesh is 2×2 shifted for structures and 3×3 for energies, which are extrapolated from a Gaussian smearing of 0.2 eV. Each energy had a search for lower electronic states. rev-vdW-DF2's also tested for a magnet, and the other methods have spin only where it found one. Wavenumbers are with the slab held still, so by the reduced mass the stretch of a bond to one of its atoms is too low, by up to about half where that atom is much the lighter. Reactants and products are each at their lowest found, and apart, from runs that aren't among those timed here. Free molecules and solids were relaxed in rev-vdW-DF2 too, in cells and meshes of their own, and each method has one cutoff for them and the slab. Atoms count as bonded within 1.22 times the sum of their covalent radii plus 0.1 Å, and hollows of different stacking aren't told apart.", "search": "The learned potential PET-MAD began 18 scans and 40 guesses with the bonds half made, and refined the lowest, which it also tried at 24 other places. Another learned potential climbed from 32 copies of the lowest tops. DFT tried 1 of the lowest paths, and a lower one may exist. Moves between sites and conformers are taken to be faster than the step. One calculator jumped between all these structures, which is the likely cause of any warning on its trajectory's energy.", "known_errors": ["Against 15 barriers of small molecules on Ru, Rh, Ir and NiAl, derived from measurements (three are those of functionals that match molecular beams, one of them RPBE), the mean absolute error was 0.41 eV (46% of the mean size) in rev-vdW-DF2, 0.50 (55%) in r²SCAN+rVV10, 0.35 (39%) in optB88-vdW and 0.16 (18%) in RPBE. On average rev-vdW-DF2 put the 7 from the gas 0.56 eV (77%) too low, the 5 splittings on the surface 0.29 eV (31%) too low and the 3 recombinations 0.28 eV (22%) too high. In rev-vdW-DF2, 29 differences between them of over 0.2 eV (0.87 on average) were 58% off, and 86% had the right sign. So rev-vdW-DF2 missed our pass mark (0.2 eV and 25%, with differences under 50% off and 85% right in sign). RPBE met it. Trends between faces are barely tested. No measured case had a halogen, a precursor or a large ligand, or was on Mo or a silicide.", "A random 162 steps were searched again on PET-MAD alone, about three times as hard and from another seed. In rev-vdW-DF2 its top was over 0.1 eV lower (about 14% of a typical barrier) in 24, and that much higher in 11. Only 10 of the lower ones were converged saddles that lead to the products, and those were at most 0.5 eV lower.", "As a test of the program alone, VASP made r²SCAN+rVV10 single points on the same structures for 1099 steps of smaller fragments without spin. Its barriers differed from our DFT code's by a mean 0.004 eV (0.6% of their mean size), and by at most 0.03."], "outcome": "The top is a saddle that was converged on DFT's forces, with a negative curvature along its mode. DFT relaxations from its two sides gave the structures before and after it. Those could stop at 0.05 eV/Å, so either may be a shelf and no true minimum.", "top_above_the_reactants_eV": {"rev-vdW-DF2": 0.41, "r²SCAN+rVV10": 0.39, "optB88-vdW": 0.43, "RPBE": 0.46, "range": "0.07 eV, 17% of their mean size (0.04 eV without RPBE)"}, "top_above_the_free_molecule_eV": {"rev-vdW-DF2": -0.2, "r²SCAN+rVV10": -0.32, "optB88-vdW": -0.21, "RPBE": 0.27, "range": "0.59 eV, 236% of their mean size (0.12 eV without RPBE)", "signs": "differ, but only by RPBE's"}, "reaction_energy_eV": {"rev-vdW-DF2": -0.07, "r²SCAN+rVV10": -0.32, "optB88-vdW": -0.23, "RPBE": -0.17, "range": "0.25 eV, 127% of their mean size (0.25 eV without RPBE)", "signs": "agree"}, "rates": {"about": "By transition-state theory, at kT/h over the highest in free energy of the top and the two sides, with no tunnelling, diffusion or count of equivalent paths. Where two fragments meet, a constant is per site, and is to be multiplied by both coverages. The adsorbate's atoms vibrate harmonically on a rigid slab, with imaginary modes and those under 50 cm⁻¹ raised to that, which understates the entropy of what is loosely bound.", "°C": [200, 300, 400], "forward": {"rev-vdW-DF2_zero_point_change_to_the_top_eV": -0.13, "rev-vdW-DF2_prefactor_over_the_top_at_300_°C_per_s": "8.1e+11", "log10_rate_constant_per_s": {"rev-vdW-DF2": [8.9, 9.4, 9.8], "r²SCAN+rVV10": [9.1, 9.6, 9.9], "optB88-vdW": [8.7, 9.3, 9.7], "RPBE": [8.3, 9.0, 9.4], "range": [0.8, 0.6, 0.5], "range_without_RPBE": [0.4, 0.3, 0.2]}}, "backward": {"rev-vdW-DF2_zero_point_change_to_the_top_eV": 0.04, "rev-vdW-DF2_prefactor_over_the_top_at_300_°C_per_s": "1.7e+12", "log10_rate_constant_per_s": {"rev-vdW-DF2": [6.6, 7.6, 8.2], "r²SCAN+rVV10": [4.2, 5.6, 6.6], "optB88-vdW": [4.8, 6.1, 7.0], "RPBE": [5.0, 6.3, 7.1], "range": [2.4, 2.0, 1.6], "range_without_RPBE": [2.4, 2.0, 1.6]}}, "from_the_gas": {"about": "Of an ideal gas that is trapped at every collision, and then either leaves or takes this step, on 15 sites a nm².", "collisions_per_site_and_s_at_10_Pa": [19000.0, 17000.0, 16000.0], "log10_chance_per_collision": {"rev-vdW-DF2": [-0.7, -1.1, -1.3], "r²SCAN+rVV10": [-0.1, -0.3, -0.5], "optB88-vdW": [-0.6, -0.9, -1.2], "RPBE": [-5.6, -5.1, -4.8], "range": [5.5, 4.8, 4.3], "range_without_RPBE": [0.6, 0.8, 0.8]}}}, "in_rev-vdW-DF2": {"apart": {"H2O*": "O to 1 Ti", "H*": "H to 1 Ti", "OH*": "O to 1 Ti"}, "along_the_path": {"before": {"eV_against_the_top_on_the_structures_mesh": -0.42, "parting_O1–H3_Å": 0.98, "bonded": "O to 1 Ti"}, "top": {"eV_against_the_top_on_the_structures_mesh": 0.0, "parting_O1–H3_Å": 1.31, "bonded": "O to 1 Ti; H to 1 N and 1 Ti"}, "after": {"eV_against_the_top_on_the_structures_mesh": -0.21, "parting_O1–H3_Å": 1.96, "bonded": "O to 1 Ti; H to 1 N"}}, "at_the_top": {"bonds_to_the_slab_Å": {"O1–Ti(s)": [2.12], "H3–N(s)": [1.25], "H3–Ti(s)": [2.1]}, "own_bonds_Å": {"O1–H2": 0.97}, "bader_charge_e": -0.15, "bader_charges_e": {"O1": -1.17, "H2": 0.52, "H3": 0.5}, "work_function_eV": {"clean": 3.17, "with_it": 3.36}, "d_band_centre_of_the_bonded_atoms_when_clean_eV": 0.79, "largest_move_of_a_slab_atom_Å": 0.16, "wavenumbers_cm-1": "1033i 142 298 433 545 581 1203 1424 3683", "structure_Å": "O1 0.00 0.00 1.97; H2 -0.79 -0.29 2.45; H3 -0.28 1.00 1.18; Ti(s) 0.08 -0.68 -0.04; N(s) -0.38 1.56 0.06"}}, "notes": ["No barrier was sought between the gas and its adsorbed state."], "run_times": ["a search for a fragment's poses with the learned potential PET-MAD (99 atoms): 146 s on 16 vCPUs (Intel Xeon).", "a search for a step's saddles with the learned potential PET-MAD (99 atoms): 675 s on 16 vCPUs (Intel Xeon).", "rev-vdW-DF2 search for a saddle and its ends in our DFT code, with the learned potential PET-MAD choosing the steps (99 atoms): 561 s on 16 vCPUs (Intel Xeon).", "rev-vdW-DF2 relaxation of a slab in our DFT code (96 atoms): 72 s on 16 vCPUs (Intel Xeon).", "rev-vdW-DF2 single point on a slab in our DFT code, with a search for lower electronic states, 3 runs (96 to 99 atoms): 50 to 423 s each on 16 vCPUs (AMD EPYC, Intel Xeon).", "r²SCAN+rVV10 single point on a slab in our DFT code, with a search for lower electronic states, 2 runs (96 to 99 atoms): 131 to 137 s each on 16 vCPUs (AMD EPYC).", "optB88-vdW single point on a slab in our DFT code, with a search for lower electronic states, 2 runs (96 to 99 atoms): 46 to 105 s each on 16 vCPUs (Intel Xeon).", "RPBE single point on a slab in our DFT code, with a search for lower electronic states, 2 runs (96 to 99 atoms): 47 to 126 s each on 16 vCPUs (Intel Xeon).", "searches for saddles and their ends with a learned potential, and not DFT (99 atoms): 19 s on one shared H100.", "rev-vdW-DF2 force constants of an adsorbate by finite differences in our DFT code (99 atoms): 683 s on 16 vCPUs (Intel Xeon)."]}